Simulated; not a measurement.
{"formula": "Ga2Te3", "space_group": "Cc", "property": "band gap under pressure", "method": {"name": "r²SCAN+rVV10, from cells of slightly less and more volume with the shape and atoms relaxed, at 0 K", "program": "dft", "known_error": "In our tests of r²SCAN on nine mostly stiff crystals without moments, the gap's dE/d ln V was on average 1.0 eV from the measured one and its dE/dP 7 meV per GPa, though a soft crystal's error per GPa can be many times that."}, "notes": ["The slopes leave out spin–orbit coupling, which can change them.", "The remaining notes are on the crystal's structure and ground state.", "Without spin–orbit coupling, a narrow gap in r²SCAN+rVV10 of a compound of Sb, Te, Hg or Tl can be too wide as well as too narrow.", "With spin–orbit coupling a gap in r²SCAN+rVV10 is usually too narrow, so it needn't be nearer the real one than the gap without."], "caution": "Some of these results are doubtful; see the notes after them.", "values": {"gap_slope_with_pressure_meV_per_GPa": -2.8, "gap_slope_with_log_volume_eV": 0.09, "least_direct_gap_slope_with_log_volume_eV": 2.0, "hydrostatic_bulk_modulus_GPa": 30.7}, "structure": {"cell": {"a": 7.23, "b": 12.638, "c": 7.208, "beta": 108.8}, "sites": [["Ga", "4a", 0, 0.0863, 0], ["Ga", "4a", 0.0283, 0.2499, 0.5036], ["Te", "4a", 0.1275, 0.4179, 0.3589], ["Te", "4a", 0.1384, 0.2635, 0.892], ["Te", "4a", 0.1697, 0.0774, 0.3874]], "relaxed_in": "r²SCAN+rVV10", "starting_structure": "a calculated one from the Materials Project"}, "ground_state": {"method": "r²SCAN+rVV10", "program": "dft", "energy_above_hull_meV_per_atom": 0, "band_gap_eV": 0.94, "band_gap_with_spin_orbit_eV": 0.78, "magnetic_order": "none"}, "notes_on_the_results": {"notes": ["With 2% less and more volume (steps of 0.02 in ln V), and the shape and atoms relaxed, the pressure changes by +0.65 and −0.58 GPa, which is a bulk modulus of 30.7 GPa. Each 1% of volume changes a by 0.29%, b by 0.43% and c by 0.26%, and the angles too.", "The r²SCAN+rVV10 gap changes by −5 meV when squeezed and by −1 meV when stretched, so dE/d ln V is 0.09 eV and dE/dP is −2.8 meV per GPa. The two sides differ, so that slope is rough.", "The least direct gap changes by −41 meV when squeezed and by +39 meV when stretched, so its dE/d ln V is 2.00 eV and its dE/dP is −65.2 meV per GPa.", "A slope of under 1 eV in the volume is within the method's error, so even its sign is unsure."]}, "run_times": {"this_property": ["r²SCAN+rVV10 relaxation in a fixed cell, 7 runs (10 atoms, 5×5×5 k-mesh): from 20 s (1 step) to 1.9 min (6 steps) on 16 vCPUs, summing to 8.3 min.", "r²SCAN+rVV10 single point with band energies, 2 runs (10 atoms, 80 k-points, bands at 26 k-points): 11 to 13 s each on 16 vCPUs (AMD EPYC).", "r²SCAN+rVV10 single point with band energies (10 atoms, 36 k-points, bands at 26 k-points): 42 s on 4 vCPUs (AMD EPYC).", "Together these used 2.4 vCPU-hours."]}}